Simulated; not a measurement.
{"formula": "C10H4N4S2", "space_group": "P2_1/c", "property": "electric field gradients and quadrupole couplings", "method": {"name": "r²SCAN+rVV10", "program": "dft", "known_error": "In our tests on 74 crystals, 83 quadrupole couplings of various elements lay typically 10% from the measured ones, and within 25% four times in five, though small ones can be far off."}, "notes": ["The gradients are for atoms at rest. Vzz is the tensor's principal value of largest size. A coupling is the size of eQVzz/h, for the isotope's tabulated quadrupole moment Q (Stone, IAEA, INDC(NDS)-0833, 2021). A site's number counts its element's sites in the structure's order.", "Our tests had no ²H, and no ¹⁴N in a molecule. Where water or a CH₃, NH₃ or NH₄ group turns, a measured coupling is an average, and can be far smaller.", "The remaining notes are on the crystal's structure and ground state.", "In a crystal of molecules, the gap in r²SCAN+rVV10 was typically 35 to 45% narrower than by G₀W₀ in our tests."], "caution": "Some of these results are doubtful; see the notes after them.", "values": {"sites": {"C1": {"Vzz_1e21_V_per_m2": 2.92, "asymmetry": 0.33}, "C2": {"Vzz_1e21_V_per_m2": -2.26, "asymmetry": 0.86}, "C3": {"Vzz_1e21_V_per_m2": 2.87, "asymmetry": 0.37}, "C4": {"Vzz_1e21_V_per_m2": 2.27, "asymmetry": 0.21}, "C5": {"Vzz_1e21_V_per_m2": -2.14, "asymmetry": 0.82}, "C6": {"Vzz_1e21_V_per_m2": -2.15, "asymmetry": 0.87}, "C7": {"Vzz_1e21_V_per_m2": 2.27, "asymmetry": 0.21}, "C8": {"Vzz_1e21_V_per_m2": 2.48, "asymmetry": 0.4}, "C9": {"Vzz_1e21_V_per_m2": -2.24, "asymmetry": 0.84}, "C10": {"Vzz_1e21_V_per_m2": 3.05, "asymmetry": 0.31}, "H1": {"Vzz_1e21_V_per_m2": 2.86, "asymmetry": 0.06, "isotope": "2H", "quadrupole_coupling_size_MHz": 0.198, "highest_NQR_line_MHz": 0.151}, "H2": {"Vzz_1e21_V_per_m2": 2.78, "asymmetry": 0.07, "isotope": "2H", "quadrupole_coupling_size_MHz": 0.192, "highest_NQR_line_MHz": 0.147}, "H3": {"Vzz_1e21_V_per_m2": 2.89, "asymmetry": 0.06, "isotope": "2H", "quadrupole_coupling_size_MHz": 0.2, "highest_NQR_line_MHz": 0.153}, "H4": {"Vzz_1e21_V_per_m2": 2.78, "asymmetry": 0.06, "isotope": "2H", "quadrupole_coupling_size_MHz": 0.192, "highest_NQR_line_MHz": 0.147}, "N1": {"Vzz_1e21_V_per_m2": -7.39, "asymmetry": 0.22, "Vzz_axis": "at 44° to its shortest bond (to C)", "isotope": "14N", "quadrupole_coupling_size_MHz": 3.65, "highest_NQR_line_MHz": 2.94}, "N2": {"Vzz_1e21_V_per_m2": -7.49, "asymmetry": 0.22, "Vzz_axis": "at 44° to its shortest bond (to C)", "isotope": "14N", "quadrupole_coupling_size_MHz": 3.7, "highest_NQR_line_MHz": 2.98}, "N3": {"Vzz_1e21_V_per_m2": -7.52, "asymmetry": 0.18, "Vzz_axis": "at 45° to its shortest bond (to C)", "isotope": "14N", "quadrupole_coupling_size_MHz": 3.72, "highest_NQR_line_MHz": 2.96}, "N4": {"Vzz_1e21_V_per_m2": -7.32, "asymmetry": 0.21, "Vzz_axis": "at 45° to its shortest bond (to C)", "isotope": "14N", "quadrupole_coupling_size_MHz": 3.62, "highest_NQR_line_MHz": 2.91}, "S1": {"Vzz_1e21_V_per_m2": 20.1, "asymmetry": 0.09, "isotope": "33S", "quadrupole_coupling_size_MHz": 33.8, "highest_NQR_line_MHz": 16.9}, "S2": {"Vzz_1e21_V_per_m2": 20.2, "asymmetry": 0.07, "isotope": "33S", "quadrupole_coupling_size_MHz": 33.8, "highest_NQR_line_MHz": 16.9}}}, "structure": {"cell": {"a": 7.748, "b": 17.35, "c": 6.721, "beta": 95.65}, "sites": [["C", "4e", 0.0205, 0.2138, 0.2418], ["C", "4e", 0.0246, 0.0766, 0.247], ["C", "4e", 0.0687, 0.6463, 0.287], ["C", "4e", 0.2021, 0.2154, 0.3016], ["C", "4e", 0.2076, 0.0767, 0.3052], ["C", "4e", 0.2939, 0.2136, 0.8303], ["C", "4e", 0.3006, 0.1475, 0.3341], ["C", "4e", 0.4304, 0.7176, 0.0744], ["C", "4e", 0.4764, 0.2125, 0.8916], ["C", "4e", 0.482, 0.1496, 0.395], ["H", "4e", 0.0451, 0.7312, 0.7806], ["H", "4e", 0.206, 0.6444, 0.3367], ["H", "4e", 0.2926, 0.719, 0.0276], ["H", "4e", 0.4509, 0.5949, 0.0821], ["N", "4e", 0.0434, 0.5055, 0.2709], ["N", "4e", 0.2248, 0.1432, 0.8037], ["N", "4e", 0.2746, 0.0056, 0.3268], ["N", "4e", 0.4586, 0.6409, 0.5918], ["S", "4e", 0.1159, 0.5539, 0.7778], ["S", "4e", 0.382, 0.0824, 0.8501]], "relaxed_in": "r²SCAN+rVV10", "starting_structure": "a measured one from the Crystallography Open Database"}, "ground_state": {"method": "r²SCAN+rVV10", "program": "dft", "energy_above_hull_meV_per_atom": 241, "magnetic_order": "none"}, "notes_on_the_results": {"notes": ["By Löwdin's projections, N1's p orbital along the axis of Vzz holds 1.56 electrons, and the two across it 1.19 each on average; N2's p orbital along the axis of Vzz holds 1.56 electrons, and the two across it 1.19 each on average; N3's p orbital along the axis of Vzz holds 1.57 electrons, and the two across it 1.19 each on average. These counts move charge from anions to cations, so they compare only between sites with like neighbours, and to about 0.03 electron. In our tests such counts followed large changes of a gradient, but not always those of about 10%.", "Where the asymmetry is near 1, Vzz's sign and axis say little."]}, "run_times": {"this_property": ["r²SCAN+rVV10 single point with electric field gradients (80 atoms, 56 k-points): 89 s on 16 vCPUs (Intel Xeon).", "r²SCAN+rVV10 single point (80 atoms, 56 k-points): 99 s on 16 vCPUs (Intel Xeon).", "Together these used 50 vCPU-minutes."]}}